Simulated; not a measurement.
{"formula": "Y2NbIr4Si3", "space_group": "P-4m2", "property": "Mössbauer parameters", "of": {"nucleus": "193Ir"}, "method": {"name": "r²SCAN", "program": "dft", "known_error": "These runs use's own PAW data, which differ from the ground state's."}, "notes": ["Spin–orbit coupling is left out, which can move the gradients at and beside Ir. In our tests it moved some heavy elements' by next to nothing, and Bi's in Bi₂Se₃ by over half."], "values": {"sites": {"Ir1": {"isomer_shift_mm_per_s": 0.1, "quadrupole_splitting_mm_per_s": 2.15, "Vzz_1e21_V_per_m2": 13.9, "asymmetry": 0, "Vzz_axis": "along c"}, "Ir2": {"isomer_shift_mm_per_s": 0.05, "quadrupole_splitting_mm_per_s": 1.82, "Vzz_1e21_V_per_m2": 11.8, "asymmetry": 0, "Vzz_axis": "along c"}, "Ir3": {"isomer_shift_mm_per_s": 1.6, "quadrupole_splitting_mm_per_s": 6.02, "Vzz_1e21_V_per_m2": 39.0, "asymmetry": 0.02, "Vzz_axis": "at right angles to c"}}, "mean_isomer_shift_mm_per_s": 0.84}, "structure": {"cell": {"a": 4.085, "c": 10.374}, "sites": [["Y", "2g", 0, 0.5, 0.2633], ["Nb", "1a", 0, 0, 0], ["Ir", "1c", 0.5, 0.5, 0.5], ["Ir", "1d", 0, 0, 0.5], ["Ir", "2g", 0, 0.5, 0.8557], ["Si", "1b", 0.5, 0.5, 0], ["Si", "2g", 0, 0.5, 0.6254]], "relaxed_in": "r²SCAN", "starting_structure": "a calculated one from the Alexandria database"}, "ground_state": {"method": "r²SCAN", "program": "dft", "energy_above_hull_meV_per_atom": 7, "magnetic_order": "none"}, "notes_on_the_results": {"notes": ["The parameters are for atoms at rest. Velocities are for the γ ray of 73 keV. The splitting has the sign of eQVzz, for the ground level's tabulated quadrupole moment Q of +751 mb (Stone, IAEA, INDC(NDS)-0833, 2021). A site's number counts its element's sites in the structure's order.", "By Löwdin's projections in the DFT code, Ir1's d orbitals hold 8.12 electrons, and dxy + dx²−y² − (dxz + dyz)/2 − dz² is −0.21, with z along the axis of Vzz; Ir2's d orbitals hold 8.11 electrons, and dxy + dx²−y² − (dxz + dyz)/2 − dz² is −0.16, with z along the axis of Vzz; Ir3's d orbitals hold 8.04 electrons, and dxy + dx²−y² − (dxz + dyz)/2 − dz² is +0.02, with z along the axis of Vzz. These counts move charge from anions to cations, so they compare only between sites with like neighbours, and to about 0.03 electron. A positive imbalance makes Vzz more positive, but uneven p orbitals, which aren't counted, often outweigh it.", "The isomer shift is against Ir metal, from the density at the nucleus by a straight line that is fitted to the measured shifts of 7 sites. So few sites make the known error itself unsure, and five of them are complex ions, which we calculated in salts of our own choice."]}, "run_times": {"this_property": ["r²SCAN single point with electric field gradients (10 atoms, 2,250 k-points): 2.0 min on 4 vCPUs (Intel Xeon).", "r²SCAN single point with electric field gradients on a coarser k-mesh as a check (10 atoms, 1,024 k-points): 57 s on 4 vCPUs (Intel Xeon).", "r²SCAN single point (10 atoms, 486 k-points): 28 s on 4 vCPUs (AMD EPYC).", "Together these used 14 vCPU-minutes."]}}